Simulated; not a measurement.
{"step": "dmbd* + O* → CH3C(CH)C(CH2)CH3* + OH*", "abbreviations": {"dmbd": "2,3-dimethylbutadiene, C6H10"}, "face": "Ru(10-15)", "about": "Part of a network of reactions for the thermal atomic layer deposition of Ru on itself. The slab was cut from the crystal at rev-vdW-DF2's lattice (a = 2.711, c = 4.276 Å), and is 7.2 Å thick, with its lowest 50% of atoms held. It has narrow (0001) terraces, between steps of both close-packed sorts. In rev-vdW-DF2's tests of this slab with Cl, CO and an adatom, a finer k-mesh than the energies' moved an energy of adsorption by up to 0.01 eV (0.6%), a wider cell (where the site was the same) by 0.01 eV (0.6%), and more held layers by 0.13 eV (7.0%), where the percentages are of those energies' mean size.", "method": "Plane-wave PAW DFT in our DFT code. rev-vdW-DF2 made the structures and vibrations, from starts that learned potentials proposed, and r²SCAN+rVV10, optB88-vdW and RPBE are single points on those structures. optB88-vdW is close kin to rev-vdW-DF2, so their agreement shows little, and RPBE has no dispersion, so it binds large fragments too weakly. A star marks what is adsorbed. Each fragment is alone in its cell on a clean face, where a film that grows is crowded and rough. Energies are electronic, with no zero-point energy unless they say so. The slab is Ru80, with its lowest 40 atoms held, in a cell of 1.35 nm² by 25 Å, with a dipole correction. Its k-mesh is 2×2 shifted for structures and 3×3 for energies, which are extrapolated from a Gaussian smearing of 0.2 eV. Each energy had a search for lower electronic states. rev-vdW-DF2's also tested for a magnet, and the other methods have spin only where it found one. Wavenumbers are with the slab held still, so by the reduced mass the stretch of a bond to one of its atoms is too low, by up to about half where that atom is much the lighter. Reactants and products are each at their lowest found, and apart, from runs that aren't among those timed here. Atoms count as bonded within 1.22 times the sum of their covalent radii plus 0.1 Å, and hollows of different stacking aren't told apart.", "search": "The learned potential PET-MAD began 18 scans and 40 guesses with the bonds half made, and refined the lowest, which it also tried at 24 other places. Another learned potential climbed from 32 copies of the lowest tops. DFT tried 3 of the lowest paths, and a lower one may exist. Moves between sites and conformers are taken to be faster than the step. One calculator jumped between all these structures, which is the likely cause of any warning on its trajectory's energy.", "known_errors": ["Against 15 barriers of small molecules on Ru, Rh, Ir and NiAl, derived from measurements (three are those of functionals that match molecular beams, one of them RPBE), the mean absolute error was 0.41 eV (46% of the mean size) in rev-vdW-DF2, 0.50 (55%) in r²SCAN+rVV10, 0.35 (39%) in optB88-vdW and 0.16 (18%) in RPBE. On average rev-vdW-DF2 put the 7 from the gas 0.56 eV (77%) too low, the 5 splittings on the surface 0.29 eV (31%) too low and the 3 recombinations 0.28 eV (22%) too high. In rev-vdW-DF2, 29 differences between them of over 0.2 eV (0.87 on average) were 58% off, and 86% had the right sign. So rev-vdW-DF2 missed our pass mark (0.2 eV and 25%, with differences under 50% off and 85% right in sign). RPBE met it. Trends between faces are barely tested. No measured case had a halogen, a precursor or a large ligand, or was on Mo or a silicide.", "A random 162 steps were searched again on PET-MAD alone, about three times as hard and from another seed. In rev-vdW-DF2 its top was over 0.1 eV lower (about 14% of a typical barrier) in 24, and that much higher in 11. Only 10 of the lower ones were converged saddles that lead to the products, and those were at most 0.5 eV lower.", "As a test of the program alone, VASP made r²SCAN+rVV10 single points on the same structures for 1099 steps of smaller fragments without spin. Its barriers differed from our DFT code's by a mean 0.004 eV (0.6% of their mean size), and by at most 0.03."], "outcome": "The top is a saddle that was converged on DFT's forces, with a negative curvature along its mode. DFT relaxations from its two sides gave the structures before and after it. Those could stop at 0.05 eV/Å, so either may be a shelf and no true minimum.", "top_above_the_reactants_eV": {"rev-vdW-DF2": 1.76, "r²SCAN+rVV10": 1.86, "optB88-vdW": 1.95, "RPBE": 2.14, "range": "0.38 eV, 20% of their mean size (0.19 eV without RPBE)"}, "reaction_energy_eV": {"rev-vdW-DF2": 0.56, "r²SCAN+rVV10": 0.53, "optB88-vdW": 0.73, "RPBE": 0.86, "range": "0.33 eV, 49% of their mean size (0.20 eV without RPBE)", "signs": "agree"}, "rates": {"about": "By transition-state theory, at kT/h over the highest in free energy of the top and the two sides, with no tunnelling, diffusion or count of equivalent paths. Where two fragments meet, a constant is per site, and is to be multiplied by both coverages. The adsorbate's atoms vibrate harmonically on a rigid slab, with imaginary modes and those under 50 cm⁻¹ raised to that, which understates the entropy of what is loosely bound.", "°C": [200, 300, 400], "forward": {"rev-vdW-DF2_zero_point_change_to_the_top_eV": -0.23, "rev-vdW-DF2_prefactor_over_the_top_at_300_°C_per_s": "1.7e+12", "log10_rate_constant_per_s": {"rev-vdW-DF2": [-4.1, -1.2, 0.8], "r²SCAN+rVV10": [-5.2, -2.1, 0.1], "optB88-vdW": [-6.1, -2.9, -0.6], "RPBE": [-8.2, -4.6, -2.1], "range": [4.1, 3.4, 2.9], "range_without_RPBE": [2.0, 1.7, 1.4]}}, "backward": {"rev-vdW-DF2_zero_point_change_to_the_top_eV": -0.11, "rev-vdW-DF2_prefactor_over_the_top_at_300_°C_per_s": "1.0e+12", "log10_rate_constant_per_s": {"rev-vdW-DF2": [0.4, 2.5, 3.9], "r²SCAN+rVV10": [-1.0, 1.3, 2.9], "optB88-vdW": [0.2, 2.3, 3.7], "RPBE": [-0.5, 1.7, 3.2], "range": [1.4, 1.2, 1.0], "range_without_RPBE": [1.4, 1.2, 1.0]}}}, "in_rev-vdW-DF2": {"apart": {"dmbd*": "C to 1 Ru (×3); C to 2 Ru", "O*": "O to 2 Ru", "CH3C(CH)C(CH2)CH3*": "C to 3 Ru; H to 1 Ru; C to 1 Ru (×2); C to 2 Ru", "OH*": "O to 2 Ru"}, "along_the_path": {"before": {"eV_against_the_top_on_the_structures_mesh": -0.93, "parting_C1–H3_Å": 1.1, "forming_H3–O17_Å": 2.55, "bonded": "C to 2 Ru (×2); H to 1 Ru (×2); C to 1 Ru (×2); O to 2 Ru"}, "top": {"eV_against_the_top_on_the_structures_mesh": 0.0, "parting_C1–H3_Å": 1.43, "forming_H3–O17_Å": 1.23, "bonded": "C to 3 Ru; H to 1 Ru (×2); C to 1 Ru (×2); C to 2 Ru; O to 2 Ru"}, "after": {"eV_against_the_top_on_the_structures_mesh": -0.59, "parting_C1–H3_Å": 3.15, "forming_H3–O17_Å": 0.97, "bonded": "C to 3 Ru; H to 1 Ru (×2); C to 1 Ru (×2); C to 2 Ru; O to 2 Ru"}}, "at_the_top": {"bonds_to_the_slab_Å": {"C1–Ru(s)": [2.18, 2.29, 2.39], "H2–Ru(s)": [1.98], "C4–Ru(s)": [2.15], "C9–Ru(s)": [2.2], "C10–Ru(s)": [2.18, 2.31], "H12–Ru(s)": [1.94], "O17–Ru(s)": [1.98, 2.08]}, "own_bonds_Å": {"C1–H2": 1.16, "C1–C4": 1.47, "C4–C5": 1.52, "C4–C9": 1.51, "C9–C10": 1.44, "C10–H12": 1.15, "C9–C13": 1.51, "H3–O17": 1.23}, "bader_charge_e": -1.26, "bader_charges_e": {"C1": -0.48, "C4": -0.08, "C5": 0.02, "C9": -0.08, "C10": -0.25, "C13": 0.03, "O17": -0.95}, "work_function_eV": {"clean": 4.87, "with_it": 4.47}, "d_band_centre_of_the_bonded_atoms_when_clean_eV": -1.42, "largest_move_of_a_slab_atom_Å": 0.11, "wavenumbers_cm-1": "1452i 110 124 147 184 202 209 214 231 264 309 344 380 422 450 525 529 560 583 685 694 806 889 926 951 990 995 1015 1085 1100 1114 1190 1207 1253 1291 1347 1353 1379 1414 1421 1425 1428 2350 2386 2899 2903 2970 2981 3007 3021 3022", "structure_Å": "C1 0.00 0.00 0.63; H2 -0.06 -1.13 0.89; H3 1.24 0.65 0.91; C4 -0.99 0.77 1.39; C5 -0.56 1.97 2.21; H6 0.22 2.55 1.71; H7 -1.41 2.64 2.42; H8 -0.16 1.62 3.18; C9 -2.21 0.03 1.88; C10 -3.44 0.77 1.81; H11 -4.30 0.46 2.42; H12 -3.33 1.92 1.89; C13 -2.02 -1.05 2.92; H14 -1.64 -0.60 3.86; H15 -1.30 -1.82 2.60; H16 -2.97 -1.55 3.16; O17 2.28 1.26 1.15; Ru(s) 1.00 -0.06 -1.43; Ru(s) -1.04 -1.66 -0.74; Ru(s) -1.37 1.03 -0.71; Ru(s) -3.33 -0.54 0.07; Ru(s) -3.68 2.19 0.00; Ru(s) 2.94 2.79 -0.08; Ru(s) 3.36 0.20 -0.12"}}, "run_times": ["a search for a fragment's poses with the learned potential PET-MAD (96 atoms): 775 s on 16 vCPUs (AMD EPYC).", "a search for a step's saddles with the learned potential PET-MAD (97 atoms): 889 s on 16 vCPUs (AMD EPYC).", "rev-vdW-DF2 search for a saddle and its ends in our DFT code, with the learned potential PET-MAD choosing the steps (97 atoms): 988 s on 16 vCPUs (AMD EPYC).", "rev-vdW-DF2 relaxation of a slab in our DFT code (80 atoms): 45 s on 16 vCPUs (AMD EPYC).", "rev-vdW-DF2 single point on a slab in our DFT code, with a search for lower electronic states, 3 runs (80 to 97 atoms): 31 to 473 s each on 16 vCPUs (AMD EPYC).", "r²SCAN+rVV10 single point on a slab in our DFT code, with a search for lower electronic states, 2 runs (80 to 97 atoms): 170 to 352 s each on 16 vCPUs (AMD EPYC, Intel Xeon).", "optB88-vdW single point on a slab in our DFT code, with a search for lower electronic states, 2 runs (80 to 97 atoms): 45 to 84 s each on 16 vCPUs (AMD EPYC).", "RPBE single point on a slab in our DFT code, with a search for lower electronic states, 2 runs (80 to 97 atoms): 39 to 65 s each on 16 vCPUs (AMD EPYC, Intel Xeon).", "searches for saddles and their ends with a learned potential, and not DFT (97 atoms): 31 s on one shared H100.", "rev-vdW-DF2 force constants of an adsorbate by finite differences in our DFT code, 3 runs (97 atoms): 1,324 to 2,231 s each on 16 vCPUs (Intel Xeon)."]}